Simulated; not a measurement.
{"material": "amorphous SiO₂/largely crystalline HfO₂ with an oxide layer of 50% Gd and 50% Zr", "family": "dipole layers between amorphous silica and largely crystalline hafnia", "design": {"dopant": "Gd", "codopant": "Zr", "share": 50}, "added_cations_1e14_per_cm2": {"Gd": 3.63, "Zr": 3.63}, "method": "Learned potentials made this structure. NEP89 quenched the two films, and PET-MAD relaxed them, and then, with every mass set to 25 u, melted the middle of the stack at 5000 K, held it at 3200 K for 4.5 ps, cooled it to 1400 K in 9 ps and then to 100 K, and relaxed it. r²SCAN in VASP at 420 eV (PAW, Γ point, dipole correction) then relaxed it for up to 12 steps, towards 0.12 eV/Å. Atoms tagged 0 stayed where the potentials put them, and those tagged 2 moved as one body. A threshold shift is the vacuum step of a blank, which is the same stack with a layer of HfO₂, less this stack's. The learned potential is poor for open 4f shells, so it melted Y in place of Gd, and only the DFT relaxation tells the two apart. There Gd is trivalent, with its 4f electrons held in the core, so their levels are left out of the gap. Our DFT code has no PAW file of Eu, Gd or Yb with 4f in the core, so VASP calculated these cells. The undoped ones are our DFT code's.", "check_against_measurements": "This method missed its check: for six elements, differences between mean shifts were 0.32 V off, where 0.25 was allowed and predicting no change gives 0.44. That supports a large change's direction, and not its size. The other quantities are unchecked. Measured with Gd alone, in other stacks: about −0.35 V from a cap of unknown dose, though +0.11 V without the gate's silicon overlayer (Caraveo-Frescas et al., Applied Physics Letters, 2012). No measured shift was compared for Zr.", "limits": "There is no silicon channel, gate metal or fixed charge, and the layer was put at the interface by hand. The potentials have no explicit long-range electrostatics. PET-MAD's energies favour large dipoles more than r²SCAN's do, so it probably exaggerates differences between layers. The slab's free faces can set its gap. The melt's height is fixed by an assumed volume for each oxide, which the added thickness mostly repeats.", "note": "This is one small glass. Its step scatters from glass to glass by 0.6 to 1.2 V, depending on the layer, so only the mean of many is a prediction. A state's shares are of its weight inside VASP's PAW spheres, and another division would give other shares.", "zero_of_the_shifts": "The blank only adds HfO₂ to HfO₂, which should shift nothing, yet its vacuum step lies 0.26 ± 0.05 V from that of the stack with no layer, for an unknown cause. So the zero of these shifts is unsure by about that much, and those from the blank were mostly more negative than the measured ones. This layer's mean shift is negative from the blank and positive from the stack with no layer, so the calculation doesn't show which way it moves a threshold.", "threshold_shift_of_all_cells_V": {"mean": -0.202, "standard_error": 0.063, "cells": 128, "mean_from_the_stack_with_no_layer": 0.063}, "r2SCAN": {"vacuum_step_hafnia_less_silica_eV": -1.815, "slab_gap_eV": 4.388, "highest_filled_state_shares": {"O": 0.89, "Si": 0.0, "Hf": 0.0, "Gd": 0.07, "Zr": 0.03}, "lowest_empty_state_shares": {"O": 0.14, "Si": 0.0, "Hf": 0.55, "Gd": 0.05, "Zr": 0.26}, "threshold_shift_V": 0.433, "largest_force_left_eV_per_angstrom": 0.079, "dopants": {"Gd": {"effective_coordination_number": 4.85, "oxygen_bond_angstrom": 2.265, "share_of_its_oxygens_on_Si": 0.35, "share_of_its_oxygens_on_Hf": 0.55}, "Zr": {"effective_coordination_number": 4.94, "oxygen_bond_angstrom": 2.054, "share_of_its_oxygens_on_Si": 0.33, "share_of_its_oxygens_on_Hf": 0.44}}, "Si_O_Si_bridges": 43, "oxygens_on_one_Si": 10, "O_O_bonds": 0}, "structure_from_the_learned_potentials": {"cell_angstrom": [10.5, 10.5, 29.0], "elements": "O O O O O O O O Si O Si O O O Si O Si O O Si O Si O O Si Si Si O O O Si O O O Si O Si O O O Si O O O O O O O O Si Si Si Si O Si O O O O Si O O Si O Si O Si O O O Si Si Hf O O Hf Hf O O O O Hf O O O O O Hf O Hf O O O O Hf O O Hf O Hf O Hf O O O O O O Hf O O O O Hf Hf Hf O Hf O O Hf O O O Hf O Hf O O O Hf Hf O O Hf O Hf O O O Hf O Hf O O O O Gd O O Gd Zr O Gd Zr O Gd O O O O O Zr Zr O O", "tags": "0010101011011011001010000001111001010101011010001010001011110011101010112121222212122121111211212112121222112222121121221121221221221121111212111111111111111111111111", "positions_angstrom": [[5.346, 7.885, 5.385], [6.791, 5.822, 5.785], [10.157, 0.469, 12.612], [0.037, 2.566, 6.601], [7.999, 3.567, 12.191], [3.437, 4.273, 8.02], [9.016, 5.774, 13.383], [1.665, 0.792, 5.632], [3.925, 8.942, 11.234], [7.309, 2.053, 10.062], [1.586, 2.216, 6.395], [7.35, 4.702, 9.885], [0.261, 8.885, 10.942], [2.336, 8.826, 7.131], [7.872, 0.637, 9.497], [2.882, 2.356, 12.319], [7.77, 0.373, 6.233], [4.191, 5.452, 5.761], [7.802, 7.865, 12.137], [1.474, 7.513, 7.607], [3.747, 0.007, 11.536], [8.383, 5.905, 6.055], [7.542, 0.557, 7.829], [5.347, 9.317, 7.581], [9.937, 8.491, 5.845], [5.214, 8.133, 8.696], [2.143, 9.734, 5.77], [0.953, 6.158, 11.177], [5.348, 8.568, 11.91], [4.027, 8.626, 9.643], [0.031, 0.025, 11.08], [5.153, 6.782, 7.78], [8.458, 3.424, 7.92], [0.04, 3.931, 11.889], [2.932, 2.97, 8.834], [9.355, 7.588, 20.026], [5.375, 6.476, 6.183], [7.169, 10.016, 10.481], [8.534, 5.994, 7.68], [2.617, 8.104, 11.669], [9.028, 3.075, 6.422], [5.556, 3.565, 11.427], [9.955, 4.893, 9.509], [8.937, 9.77, 5.934], [3.504, 4.517, 14.943], [9.098, 7.178, 5.308], [3.725, 9.862, 5.329], [1.899, 6.135, 6.828], [9.453, 0.474, 9.909], [8.52, 4.809, 8.79], [6.763, 8.554, 11.082], [2.922, 4.879, 6.589], [5.168, 9.394, 5.952], [10.449, 7.977, 7.299], [9.304, 4.2, 12.906], [0.84, 8.941, 5.066], [6.471, 7.766, 9.682], [1.795, 3.76, 9.841], [3.238, 7.048, 14.998], [0.65, 4.67, 10.572], [6.382, 10.398, 5.519], [2.355, 1.893, 7.781], [1.337, 7.664, 10.75], [3.713, 2.024, 9.869], [7.049, 3.43, 10.873], [8.192, 1.866, 5.725], [2.891, 1.298, 11.107], [2.261, 3.598, 5.797], [1.675, 7.419, 9.182], [8.988, 4.465, 5.57], [2.726, 5.779, 14.086], [7.872, 7.003, 13.55], [3.936, 2.363, 23.509], [6.784, 0.546, 20.222], [2.647, 4.116, 23.879], [5.566, 7.549, 18.616], [1.27, 4.115, 22.409], [0.148, 9.365, 22.113], [7.928, 5.858, 21.919], [7.922, 9.36, 21.918], [0.967, 4.366, 16.667], [3.932, 9.363, 23.51], [9.282, 4.091, 19.984], [5.401, 5.864, 22.112], [5.086, 7.613, 23.93], [6.802, 4.068, 20.218], [2.674, 9.363, 21.927], [2.849, 8.03, 16.768], [9.452, 9.198, 18.104], [0.242, 3.96, 18.487], [1.604, 2.226, 18.2], [7.892, 7.612, 23.871], [4.985, 7.677, 16.671], [0.799, 7.679, 16.396], [1.269, 7.616, 22.411], [10.095, 0.328, 16.277], [2.641, 0.613, 23.881], [2.87, 9.405, 19.84], [1.517, 7.668, 20.262], [3.938, 5.863, 23.507], [1.542, 0.582, 20.225], [6.521, 4.115, 22.404], [4.5, 5.697, 18.3], [10.333, 7.616, 23.934], [5.088, 4.114, 23.932], [2.644, 7.616, 23.883], [4.136, 9.345, 18.192], [1.558, 4.24, 20.044], [9.181, 9.363, 23.502], [2.678, 5.867, 21.926], [0.15, 2.365, 22.113], [5.397, 9.365, 22.114], [4.076, 3.998, 20.04], [9.183, 2.364, 23.503], [5.528, 0.516, 18.491], [8.193, 2.307, 19.782], [5.084, 0.614, 23.934], [2.947, 2.294, 19.776], [7.891, 0.616, 23.867], [10.331, 0.614, 23.931], [0.324, 7.665, 18.516], [6.85, 9.276, 18.257], [7.894, 4.116, 23.88], [6.84, 7.632, 20.3], [6.514, 0.615, 22.402], [7.925, 2.372, 21.919], [8.185, 9.298, 19.828], [0.153, 5.866, 22.118], [10.335, 4.113, 23.933], [4.089, 0.628, 19.993], [1.268, 0.615, 22.409], [9.182, 5.862, 23.505], [4.259, 2.36, 18.023], [6.971, 5.974, 18.299], [6.517, 7.615, 22.401], [4.124, 7.608, 20.078], [3.082, 5.854, 19.83], [8.086, 1.112, 14.983], [9.32, 0.549, 19.853], [2.676, 2.361, 21.927], [8.273, 5.869, 19.803], [5.398, 2.365, 22.114], [5.618, 4.024, 18.56], [1.624, 9.406, 18.152], [9.542, 2.374, 18.151], [1.419, 0.791, 10.667], [3.509, 5.467, 12.707], [2.581, 2.947, 16.237], [1.158, 5.712, 14.065], [6.506, 6.275, 13.947], [5.298, 5.872, 15.599], [6.537, 2.156, 15.718], [9.598, 3.415, 14.294], [8.138, 9.679, 16.181], [4.278, 3.591, 12.897], [8.444, 7.868, 14.841], [10.274, 5.951, 15.557], [2.277, 6.71, 18.11], [6.094, 4.032, 16.524], [9.856, 5.867, 18.15], [1.499, 1.737, 14.978], [5.956, 0.435, 16.47], [0.159, 0.564, 18.241], [10.169, 1.416, 14.431], [5.244, 2.513, 14.314], [6.841, 2.21, 18.264]]}, "structure_after_r2SCAN": {"cell_angstrom": [10.5, 10.5, 29.0], "elements": "O O O O O O O O Si O Si O O O Si O Si O O Si O Si O O Si Si Si O O O Si O O O Si O Si O O O Si O O O O O O O O Si Si Si Si O Si O O O O Si O O Si O Si O Si O O O Si Si Hf O O Hf Hf O O O O Hf O O O O O Hf O Hf O O O O Hf O O Hf O Hf O Hf O O O O O O Hf O O O O Hf Hf Hf O Hf O O Hf O O O Hf O Hf O O O Hf Hf O O Hf O Hf O O O Hf O Hf O O O O Gd O O Gd Zr O Gd Zr O Gd O O O O O Zr Zr O O", "tags": "0010101011011011001010000001111001010101011010001010001011110011101010112121222212122121111211212112121222112222121121221121221221221121111212111111111111111111111111", "positions_angstrom": [[5.346, 7.885, 5.385], [6.791, 5.822, 5.785], [10.15, 0.363, 12.438], [0.037, 2.566, 6.601], [7.96, 3.35, 12.19], [3.437, 4.273, 8.02], [9.048, 5.598, 13.14], [1.665, 0.792, 5.632], [3.938, 8.892, 11.248], [7.383, 2.003, 9.998], [1.586, 2.216, 6.395], [7.405, 4.668, 9.943], [0.243, 8.754, 10.885], [2.336, 8.826, 7.131], [7.893, 0.576, 9.455], [2.703, 2.251, 12.215], [7.77, 0.373, 6.233], [4.191, 5.452, 5.761], [7.846, 7.772, 12.016], [1.474, 7.513, 7.607], [3.748, -0.042, 11.548], [8.383, 5.905, 6.055], [7.542, 0.557, 7.829], [5.347, 9.317, 7.581], [9.937, 8.491, 5.845], [5.214, 8.133, 8.696], [2.143, 9.734, 5.77], [0.973, 6.073, 11.156], [5.382, 8.539, 11.901], [4.036, 8.611, 9.655], [0.043, -0.112, 10.93], [5.153, 6.782, 7.78], [8.458, 3.424, 7.92], [-0.006, 3.758, 11.72], [2.932, 2.97, 8.834], [9.438, 7.22, 19.671], [5.375, 6.476, 6.183], [7.186, 10.002, 10.487], [8.534, 5.994, 7.68], [2.624, 8.045, 11.668], [9.028, 3.075, 6.422], [5.554, 3.386, 11.324], [9.989, 4.92, 9.433], [8.937, 9.77, 5.934], [3.512, 4.397, 14.637], [9.098, 7.178, 5.308], [3.725, 9.862, 5.329], [1.899, 6.135, 6.828], [9.477, 0.345, 9.774], [8.52, 4.809, 8.79], [6.785, 8.527, 11.043], [2.922, 4.879, 6.589], [5.168, 9.394, 5.952], [10.449, 7.977, 7.299], [9.306, 4.01, 12.775], [0.84, 8.941, 5.066], [6.494, 7.768, 9.638], [1.796, 3.718, 9.808], [3.267, 6.94, 14.606], [0.645, 4.617, 10.506], [6.382, 10.398, 5.519], [2.355, 1.893, 7.781], [1.36, 7.575, 10.729], [3.704, 1.978, 9.846], [7.065, 3.333, 10.831], [8.192, 1.866, 5.725], [2.849, 1.186, 11.015], [2.261, 3.598, 5.797], [1.723, 7.364, 9.17], [8.988, 4.465, 5.57], [2.732, 5.65, 13.761], [7.869, 6.766, 13.316], [4.04, 1.987, 23.122], [6.873, 0.19, 19.865], [2.751, 3.74, 23.492], [5.641, 7.196, 18.286], [1.375, 3.739, 22.022], [0.253, 8.99, 21.726], [8.032, 5.483, 21.532], [8.027, 8.984, 21.531], [1.116, 4.027, 16.384], [4.037, 8.987, 23.123], [9.368, 3.723, 19.623], [5.506, 5.488, 21.725], [5.191, 7.238, 23.544], [6.898, 3.706, 19.844], [2.779, 8.988, 21.54], [2.894, 7.772, 16.415], [9.555, 8.845, 17.79], [0.355, 3.58, 18.154], [1.705, 1.871, 17.87], [7.997, 7.236, 23.484], [4.999, 7.374, 16.372], [0.844, 7.34, 16.11], [1.374, 7.24, 22.024], [10.092, 0.012, 15.966], [2.746, 0.238, 23.494], [2.954, 9.048, 19.489], [1.611, 7.305, 19.899], [4.043, 5.487, 23.12], [1.625, 0.206, 19.866], [6.626, 3.739, 22.017], [4.616, 5.347, 17.97], [10.437, 7.24, 23.548], [5.193, 3.738, 23.545], [2.749, 7.24, 23.496], [4.238, 9.015, 17.902], [1.656, 3.881, 19.703], [9.285, 8.987, 23.115], [2.782, 5.491, 21.539], [0.255, 1.99, 21.726], [5.501, 8.99, 21.727], [4.159, 3.63, 19.66], [9.287, 1.989, 23.116], [5.598, 0.147, 18.187], [8.285, 1.954, 19.403], [5.189, 0.239, 23.547], [3.04, 1.931, 19.424], [7.996, 0.24, 23.48], [10.436, 0.239, 23.544], [0.414, 7.31, 18.171], [6.927, 8.92, 17.934], [7.998, 3.741, 23.493], [6.931, 7.265, 19.936], [6.618, 0.24, 22.015], [8.029, 1.997, 21.532], [8.282, 8.925, 19.47], [0.258, 5.491, 21.731], [10.44, 3.737, 23.546], [4.165, 0.278, 19.672], [1.372, 0.239, 22.022], [9.287, 5.487, 23.118], [4.375, 1.978, 17.69], [7.074, 5.652, 17.922], [6.621, 7.239, 22.014], [4.211, 7.243, 19.738], [3.172, 5.511, 19.451], [8.061, 0.933, 14.716], [9.388, 0.197, 19.492], [2.781, 1.986, 21.54], [8.373, 5.506, 19.423], [5.503, 1.99, 21.727], [5.696, 3.656, 18.225], [1.718, 9.066, 17.8], [9.639, 2.024, 17.803], [1.443, 0.601, 10.488], [3.475, 5.28, 12.375], [2.788, 2.61, 15.874], [1.177, 5.484, 13.814], [6.503, 5.971, 13.549], [5.368, 5.588, 15.292], [6.433, 1.814, 15.436], [9.662, 3.29, 14.187], [8.117, 9.389, 15.891], [4.193, 3.408, 12.706], [8.354, 7.54, 14.678], [10.274, 5.574, 15.332], [2.407, 6.414, 17.753], [6.142, 3.708, 16.205], [9.963, 5.498, 17.84], [1.522, 1.406, 14.769], [5.975, 0.043, 16.171], [0.238, 0.21, 17.902], [10.166, 1.235, 14.253], [4.906, 2.202, 14.236], [6.925, 1.848, 17.892]]}, "run_times": ["melt and quench of 2 cells with the learned potential PET-MAD, 64 runs (166 atoms): 2,068 to 4,930 s each on 4 vCPUs (AMD EPYC, Intel Xeon).", "r²SCAN relaxation in VASP, 128 runs (166 atoms): 1,004 to 11,550 s each on 16 vCPUs (AMD EPYC, Intel Xeon).", "HSE06 single point in VASP, 4 runs (166 atoms): 1,607 to 2,056 s each on 16 vCPUs (AMD EPYC, Intel Xeon)."]}